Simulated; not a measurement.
{"formula": "YBr3", "space_group": "R-3", "property": "Seebeck coefficient against doping and temperature", "of": {"carriers": "electrons"}, "method": {"name": "Boltzmann equation at a constant relaxation time, on HSE06's bands with spin–orbit coupling, as our own script fitted them to its levels and r²SCAN's", "program": "The DFT code and BoltzTraP2 26.3.1", "known_error": "In our only tests with gaps over 1 eV in r²SCAN, on three oxides and TiCoSb, whose gaps reach 2.2 eV, it fell short of all 14 measured coefficients, typically by a third."}, "notes": ["BoltzTraP2 interpolated the bands from 144 k-points that symmetry leaves distinct, and misses further points near the edges by about 1 meV.", "Each mass is that of one parabolic band with as many electrons and the same conductivity or Seebeck coefficient.", "While one sign of carrier conducts, the coefficient depends on how the relaxation time changes with energy, and not on its length. The second set of values has scattering in proportion to the density of states, which in doped crystals missed measurements by more, nearly always falling short, and sometimes had the wrong sign.", "Doping only moves the Fermi level in the static crystal's bands, which is crude at 10²¹ per cm³. Phonon drag and polarons are left out, and whether the crystal can be so doped or so heated isn't calculated.", "The remaining notes are on the crystal's structure and ground state.", "The gap of a halide in r²SCAN+rVV10 is typically 25 to 35% too narrow, by our tests."], "caution": "Some of these results are doubtful; see the notes after them.", "values": {"net_doping_per_cm3": [1e+18, 1e+19, 1e+20, 1e+21], "seebeck_coefficient_microvolt_per_K": {"300 K": [-716, -518, -320, -129], "600 K": [-776, -578, -380, -182], "900 K": [-805, -606, -408, -209]}, "seebeck_coefficient_with_scattering_by_density_of_states_microvolt_per_K": {"300 K": [-688, -489, -294, -121], "600 K": [-767, -568, -371, -178], "900 K": [-798, -600, -401, -203]}, "seebeck_coefficient_by_axis_microvolt_per_K": {"a": {"300 K": [-718, -520, -322, -130], "600 K": [-777, -579, -381, -183], "900 K": [-806, -607, -409, -210]}, "c": {"300 K": [-673, -474, -275, -68], "600 K": [-720, -522, -323, -123], "900 K": [-757, -559, -360, -163]}}, "conductivity_over_relaxation_time_1e18_per_ohm_m_s": {"300 K": [0.016, 0.16, 1.5, 14], "600 K": [0.013, 0.13, 1.3, 12], "900 K": [0.011, 0.11, 1.1, 10]}, "conductivity_over_relaxation_time_by_axis_1e18_per_ohm_m_s": {"a": {"300 K": [0.023, 0.23, 2.3, 20], "600 K": [0.019, 0.19, 1.9, 18], "900 K": [0.016, 0.16, 1.6, 15]}, "c": {"300 K": [0.0014, 0.014, 0.13, 0.89], "600 K": [0.00073, 0.0073, 0.071, 0.54], "900 K": [0.00049, 0.0049, 0.048, 0.4]}}, "fermi_level_above_the_conduction_band_bottom_eV": {"300 K": [-0.16, -0.1, -0.04, 0.04], "600 K": [-0.37, -0.25, -0.13, 0.01], "900 K": [-0.59, -0.41, -0.23, -0.04]}, "conductivity_mass_in_electron_masses": {"300 K": [1.8, 1.8, 1.8, 2.0], "600 K": [2.2, 2.2, 2.2, 2.4], "900 K": [2.6, 2.6, 2.6, 2.7]}, "seebeck_mass_in_electron_masses": {"300 K": [5.6, 5.6, 5.6, 5.0], "600 K": [4.5, 4.5, 4.4, 4.1], "900 K": [3.7, 3.7, 3.7, 3.5]}, "highest_power_factor_over_relaxation_time_1e10_W_per_m_K2_s": {"300 K": 25, "600 K": 39, "900 K": 45}, "doping_at_that_power_factor_per_cm3": {"300 K": 6e+20, "600 K": 1e+21, "900 K": 1e+21}, "seebeck_coefficient_at_that_power_factor_microvolt_per_K": {"300 K": -175, "600 K": -182, "900 K": -209}, "gap_of_these_bands_eV": 4.83}, "structure": {"cell": {"a": 7.064, "c": 18.998}, "sites": [["Y", "6c", 0, 0, 0.1663], ["Br", "18f", 0.0009, 0.3501, 0.4163]], "relaxed_in": "r²SCAN+rVV10", "starting_structure": "a calculated one from the Materials Cloud three-dimensional crystals database, as copied in the data set Massive Atomic Diversity"}, "ground_state": {"method": "r²SCAN+rVV10", "program": "dft", "energy_above_hull_meV_per_atom": 0, "magnetic_order": "none"}, "notes_on_the_results": {"notes": ["The bands are r²SCAN's, corrected by a fit to HSE06's own levels at 46 k-points. Near the edges the fit misses a point that is left out of it by about 2 meV, on average.", "The bands have a gap of 4.83 eV, against a gap of 4.14 eV in r²SCAN with spin–orbit coupling.", "Within 0.3 eV of their bottom, the conduction bands have minima at the zone-boundary point k = (0, 0.5, 1) (3 valleys) and at a point near k = (0.63, −0.27, 0.45) (2 valleys, 0.11 eV higher). Here k is in the reciprocal axes of the conventional cell. Valleys with a barrier of under 15 meV between them count as one.", "The values without an axis are for grains of all orientations side by side. It can conduct under 5% as well along c as it does at best, so the coefficient there is of little use.", "The highest power factor is sought among the dopings of 10¹⁷ to 10²¹ per cm³ that give the coefficient the carriers' own sign, and leave the Fermi level within 0.5 eV of the gap. At 600 and 900 K it is still rising at one of those limits."]}, "run_times": {"this_property": ["r²SCAN single point, 2 runs (8 atoms): 6 s (50 k-points) and 7 s (162 k-points) on 4 vCPUs (AMD EPYC).", "r²SCAN single point with band energies, 2 runs (8 atoms, 50 k-points): 6 s (bands at 41 k-points) and 8 s (bands at 34 k-points) on 4 vCPUs (AMD EPYC).", "r²SCAN+SOC single point with band energies, 4 runs (8 atoms, 50 k-points): from 4 s (bands at 4 k-points) to 37 s (bands at 150 k-points) on 16 vCPUs (AMD EPYC), summing to 60 s.", "Gaussian-process model of a hybrid's correction to the bands, 3 runs: 1 to 2 s each on 4 vCPUs, summing to 4 s.", "HSE06+SOC single point with band energies, 2 runs (8 atoms, 25 k-points, light settings): 94 s (bands at 18 k-points) and 2.0 min (bands at 23 k-points) on 16 vCPUs.", "BoltzTraP2, band interpolation and Boltzmann transport (8 atoms, 14 bands, 144 irreducible k-points): 6 s on 4 vCPUs (AMD EPYC).", "BoltzTraP2, band interpolation and search for valleys (8 atoms, 14 bands, 144 irreducible k-points): 2 s on 4 vCPUs (AMD EPYC).", "Together these used 75 vCPU-minutes."]}}